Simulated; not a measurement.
{"formula": "Pb4FeSb6S14", "space_group": "P2_1/c", "property": "a calculation that gave no result", "of": "relaxed structure and ground state", "method": {"name": "vdW-DF2", "program": "VASP 6.6.1", "in_general": "The crystal is relaxed with density functional theory in VASP, a plane-wave PAW code, using vdW-DF2, a nonlocal van der Waals functional, with spin. DFT starts from a learned potential's guess (PET-MAD or PET-OMat) where that lies near the starting structure, and from the starting structure too where the guess goes far. A few collinear magnetic orders are tried wherever a moment survives, and the relaxation keeps the starting symmetry unless such an order lowers it. All this is at 0 K, for perfectly ordered crystals, without zero-point energy, spin–orbit coupling or a Hubbard U. VASP gives the energies, forces and stresses, and our own optimiser moves the atoms and the cell, with the stress corrected for the finite cutoff."}, "notes": ["Its times may leave out other runs that it had begun."], "structure": {"relaxed_in": null, "starting_structure": "a measured one from the Crystallography Open Database", "before_relaxation": {"space_group": "P2_1/c", "cell": {"a": 4.024, "b": 19.074, "c": 15.737, "beta": 91.89}, "sites": [["Pb", "4e", 0.0362, 0.1406, 0.1823], ["Pb", "4e", 0.0585, 0.2398, 0.4253], ["Fe", "2a", 0, 0, 0], ["Sb", "4e", 0.3814, 0.6591, 0.87], ["Sb", "4e", 0.3819, 0.5488, 0.1042], ["Sb", "4e", 0.4109, 0.0633, 0.8198], ["S", "4e", 0.0126, 0.6063, 0.5812], ["S", "4e", 0.031, 0.0038, 0.2859], ["S", "4e", 0.0452, 0.1021, 0.503], ["S", "4e", 0.077, 0.2036, 0.7243], ["S", "4e", 0.4301, 0.7309, 0.4479], ["S", "4e", 0.4492, 0.6591, 0.1826], ["S", "4e", 0.4767, 0.5437, 0.4042]]}}, "notes_on_the_results": {"notes": ["It was stopped before it finished."]}, "run_times": {"this_calculation": ["The learned potential PET-OMat, first guess at the structure, which DFT may not use (50 atoms): 16 s on 4 vCPUs (AMD EPYC).", "VASP, vdW-DF2 single point, 15 runs (50 atoms): from 10 min (6 k-points, spin-polarised, light settings) to 9.7 h (32 k-points, spin-polarised) on 32 vCPUs, summing to 22 h.", "The learned potential PET-OMat, finite-difference Hessian to precondition DFT's relaxation, 14 runs (50 atoms): 12 to 20 s each on 4 vCPUs, summing to 4.1 min.", "VASP, vdW-DF2 relaxation, 11 runs (50 atoms): from 59 min (8 k-points, 4 steps) to 9.1 h (8 k-points, spin-polarised, 14 steps) on 32 vCPUs, summing to 50 h.", "VASP, vdW-DF2 relaxation, unfinished, 5 runs (50 atoms, spin-polarised): from 10 h (6 k-points) to 10 h (16 k-points) on 32 vCPUs, summing to 50 h.", "VASP, vdW-DF2 single point with band energies (50 atoms, 16 k-points, bands at 91 k-points, spin-polarised): 8.5 h on 32 vCPUs (AMD EPYC).", "Together these used 4168 vCPU-hours."]}}